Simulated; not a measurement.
{"formula": "La3RuC4", "space_group": "C2/m", "property": "optical response and colour of a metal", "method": {"name": "r²SCAN", "program": "dft", "known_error": "In our tests on 21 metals, its reflectance near 633 nm missed the measured one by 4 percentage points in the median, but by 19 to 28 in copper, TiN and AuAl₂, and in an earlier test by 38 in VN."}, "notes": ["The spectrum is that of independent particles, without local fields or spin–orbit coupling. The free electrons' damping isn't calculated, but taken as 0.1 eV. The transitions between bands are smeared by 0.1 eV, and their lifetimes, which would smooth peaks and dips, are left out.", "A reflectance is a flat surface's at normal incidence, and the colour is that of its mirror reflection in daylight. They and ε are means over polarisations. The film is free-standing and has that mean ε, and the sunlight is AM1.5G. The sphere is far smaller than the wavelength, and a value for a range is a mean over photon energy.", "r²SCAN misplaces the f levels of La, so the transitions from or to them are unreliable.", "The lowest plasmon is taken as the first energy at which ε₁ rises through zero with an ε₂ under 2, or under 5 if that zero is sharp. The strongest peak of energy loss can lie far higher. Over 8 eV ε₁ often grazes zero, so the plasmon can be many eV wide, and another zero could have counted. Its energy hasn't been tested against measurement."], "structure": {"cell": {"a": 17.277, "b": 3.853, "c": 4.298, "beta": 96.73}, "sites": [["La", "2a", 0, 0, 0], ["La", "4i", 0.1758, 0, 0.7207], ["Ru", "2d", 0, 0.5, 0.5], ["C", "4i", 0.3263, 0, 0.7655], ["C", "4i", 0.3966, 0, 0.6729]], "relaxed_in": "r²SCAN", "starting_structure": "a calculated one from the Open Quantum Materials Database"}, "values": {"unscreened_plasma_energy_of_free_electrons_eV": 2.67, "least_unscreened_plasma_energy_over_polarisations_eV": 2.05, "polarisation_of_plasmon_and_onset": "in the direction in which the crystal conducts best", "lowest_plasmon_eV": 10.75, "interband_onset_eV": null, "reflectance_percent": {"450 nm": 36, "550 nm": 45, "633 nm": 51, "650 nm": 51}, "permittivity_at_633_nm": {"ε1": -1.9, "ε2": 14}, "interband_ε2": {"0.5 eV": 45, "0.75 eV": 35, "1 eV": 36, "1.25 eV": 29, "1.5 eV": 18, "2 eV": 14, "3 eV": 8.6, "5 eV": 7.4}, "plasmonic_quality_−ε1/ε2_at_633_nm": 0.13, "colour_CIELAB": {"L*": 73, "a*": 3, "b*": 10, "C*": 11}, "sunlight_absorbed_by_an_opaque_piece_percent": 49, "daylight_through_a_10_nm_film_percent": 38, "width_of_hyperbolic_range_eV": 0.0, "absorption_of_a_small_sphere_in_water_um2_per_um3": {"400 to 700 nm": 21, "700 to 1350 nm": 6.2}, "mean_interband_ε2_from_800_to_2500_nm": 32}, "ground_state": {"method": "r²SCAN", "program": "dft", "energy_above_hull_meV_per_atom": 34, "magnetic_order": "none"}, "notes_on_the_results": {"notes": ["The free electrons' plasma energy is 2.67 eV (3.3 at 20° from a, 2.5 along b and 2.1 at 26° from c). The plasmon is given for light polarised in the direction in which the crystal conducts best. That polarisation's ε₁ first rises through zero at 0.54 eV, but with an ε₂ of 70 that is too damped to count as a plasmon. The lowest zero that is sharp, or has little loss, is the plasmon at 10.75 eV.", "Up to 8 eV, the mean ε₂ of the transitions between bands has a local peak of 46 at 0.5 eV. For light polarised in the direction in which the crystal conducts best, the ε₂ of the transitions between bands is already over 1 at 0.3 eV, the lowest energy that is looked at, so no onset is given. A clear window, in which it stays under 1 just above the plasmon, is looked for only where the plasmon lies under 5 eV.", "At 633 nm, by axis, ε is −7.2 + 15i at 22° from a, −0.50 + 12i along b and 2.0 + 16i at 16° from c. Depending on the polarisation, the reflectance runs from 47 to 57%, a contrast of 10 points.", "The absorption of a small sphere of it in water has no strong, clear peak between 0.5 and 5 eV, but rises to 50 μm² per μm³ by 5 eV. The sphere's plasmon needs ε₁ near −3.5 and a small ε₂.", "From 1.08 eV to 6.62 eV, ε₁ is negative for one polarisation and positive for another, and that is the widest of several such stretches. But to count as hyperbolic it has to be larger in size than ε₂ in both, and no such range is 0.05 eV wide. Within that stretch it comes nearest at 2.46 eV, where ε is −3.8 + 11i along a and 3.1 + 8.7i perpendicular to the ab plane."]}, "run_times": {"this_property": ["r²SCAN single point with independent-particle optics (8 atoms, 432 k-points, 108-point k-mesh for the optics, 117 bands, k·p interpolation between the k-points): 90 s on 4 vCPUs (AMD EPYC)."]}}